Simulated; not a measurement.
{"formula": "CuHg2InS4", "space_group": "Pmn2_1", "property": "point defect", "of": {"defect": "interstitial H"}, "method": {"name": "HSE06 supercell at one k-point, with the atoms held where r²SCAN left them after a search in PBEsol, and corrected for its size", "program": "VASP 6.6.1, with our DFT code for the band gap and the permittivities, and pydefect 0.10.1 for the correction", "known_error": "Hydrogen's levels were 0.09 eV from measured ones on average in eight semiconductors; those tests had no host whose gap r²SCAN closes."}, "notes": ["Charges from +1 to −1 were calculated, in a supercell of 48 atoms whose images lie 9.7 Å apart. There, at one mean-value k-point, away from Γ, VASP relaxed twelve defect structures with PBEsol, and then, with r²SCAN, the best at each charge that the defect held. A relaxation stops, often at its first step in the second functional, once it is predicted to gain under 4 meV more in the first or 8 meV in the second, and that gain is counted. One that runs out of steps may have up to 50 meV left. The size correction (after Kumagai and Oba) uses a static permittivity of 15.2 to 17.7 by axis, from our DFT code's perturbation theory with r²SCAN. That functional gives this crystal next to no gap, so the permittivity is a rough one, from a coarse k-mesh that avoids the points of high symmetry.", "A shallow level's depth isn't the hybrid's own, since the model takes its mass and permittivity from the study in r²SCAN.", "The remaining notes are on the crystal's structure and ground state.", "r²SCAN puts Cu's and Ag's filled d levels too high, so such a compound's gap is typically 0.6 to 1.1 eV too narrow, and can close."], "caution": "Some of these results are doubtful; see the notes after them.", "values": {"host_band_gap_eV": 0.72, "stable_charges": [1, 0], "transition_levels": [{"charges": "+1/0", "above_valence_band_eV": 0.72, "below_conduction_band_eV": 0.0, "kind": "shallow donor"}]}, "structure": {"cell": {"a": 8.022, "b": 7.059, "c": 6.648}, "sites": [["Cu", "2a", 0, 0.1621, 0], ["Hg", "4b", 0.2488, 0.3318, 0.4942], ["In", "2a", 0, 0.8377, 0.4979], ["S", "2a", 0, 0.1577, 0.6538], ["S", "2a", 0, 0.8601, 0.1239], ["S", "4b", 0.2359, 0.3202, 0.1069]], "relaxed_in": "r²SCAN", "starting_structure": "a calculated one from the Alexandria database"}, "ground_state": {"method": "r²SCAN", "program": "our DFT code", "energy_above_hull_meV_per_atom": 15, "magnetic_order": "none"}, "notes_on_the_results": {"notes": ["VASP then ran HSE06 on two of the defect's structures and on the perfect cell, with the atoms held. Those are the states that were stable in r²SCAN or might become so, and the hybrid hasn't tested any other charge. The valence-band top is the perfect cell's highest level, moved by r²SCAN's step from its k-point to the true top, and the gap of 0.7 eV is HSE06's by our DFT code. Spin–orbit coupling is left out, and may narrow that gap by up to a few tenths of an eV.", "As the Fermi level rises through the gap, the defect's charge goes from +1 to 0. (+1/0) is shallow: no deeper state of its electron was found, and a hydrogen-like model with a calculated band mass of 0.071 free-electron masses binds it by under 0.01 eV. No negative state was found to be stable in the gap.", "Counting from the valence-band top, the study from r²SCAN's energies, in the same gap, has (+1/0) shallow, under 0.01 eV from the conduction-band bottom by a hydrogen-like model.", "At a charge of +1, it has 1 S at 1.38 Å.", "In HSE06 some of the charge is in a band at a charge of 0, so that state is left out.", "These further numbers aren't settled. A state at a charge of 0 isn't counted, since some of the charge is in a band. If it is counted, then by HSE06's own states, at +1 and 0, (+1/0) lies 0.97 eV inside the conduction band. The energy of so spread an electron depends on the cell. At its one k-point, the perfect crystal's lowest empty level lies 1.15 eV above the conduction-band bottom, and the electron gains up to 0.12 eV by exchange with itself.", "Only its likeliest places were calculated, so a lower one may have been missed. With so narrow a gap in r²SCAN the bands are far from parabolic, so the band mass is rough, and so is a shallow level's depth. Only the nearest neighbours are listed, so longer bonds may be left out.", "In r²SCAN the crystal's bands meet or nearly do, so its step to the valence-band top is rough."]}, "run_times": {"this_property": ["Our DFT code, r²SCAN single point (16 atoms, 36 k-points): 11 s on 4 vCPUs (AMD EPYC 9R45).", "Our DFT code, HSE06 single point, 2 runs (16 atoms, 54 k-points): 1.8 to 2.6 min each on 16 vCPUs (AMD EPYC).", "Our DFT code, HSE06 single point with band energies (16 atoms, 54 k-points, bands at 4 k-points): 7.6 min on 16 vCPUs (AMD EPYC).", "Our DFT code, r²SCAN single point with band energies (16 atoms, 54 k-points, bands at 4 k-points): 28 s on 4 vCPUs (Intel Xeon 6975P-C).", "Our DFT code, r²SCAN DFPT permittivity and Born charges with their ground state (16 atoms, 36 k-points): 22 min on 4 vCPUs (AMD EPYC 9R45).", "Our DFT code, r²SCAN DFPT Γ-point phonons with their ground state (16 atoms, 36 k-points): 38 min on 16 vCPUs (AMD EPYC).", "pydefect, finite-size charge corrections, 13 runs: 1 to 3 s each on 4 vCPUs (AMD EPYC), summing to 25 s.", "Its runs, timed or not, include those on the perfect crystal, and the semilocal search for the defect's structures."]}}